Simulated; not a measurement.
{"formula": "MnPt2O6", "space_group": "P-31m", "property": "relaxed structure and formation energy", "method": {"name": "r²SCAN", "program": "our DFT code", "known_error": "On oxides and halides in our tests, it missed measured formation enthalpies by 0.07 eV per atom and volumes by 1% on average. Its competing phases and elements may have used any of our builds. Put on one zero, their energies agreed within 0.13 meV per atom in nine of ten, but about one magnetic run in fifty ended in another state."}, "notes": ["A learned potential took the relaxation's first steps, and DFT finished it. No distortion of lower symmetry was looked for, except any that an order of spins or orbitals brings, so the crystal may be unstable against one.", "The values with spin–orbit coupling rest on a further run, with no atom moved and the spins started along c. All the others leave it out. In our tests on six compounds, our DFT code and VASP differed by 0.01 eV per atom on average in the coupling's effect on the formation energy.", "The hull is built from a list of measured and predicted phases of these elements, in the same method. Most of those were relaxed by a learned potential and then loosely by DFT, which in a few left the potential's cell as it was.", "In our tests the cohesive energies of 22 transition metals missed by 0.4 eV per atom on average, and a compound carries its elements' errors in proportion.", "The formation energy is relative to antiferromagnetic δ-Mn (lower in r²SCAN than its usual form), fcc Pt and O₂ molecules.", "Our list of phases has no other structure of this formula, so none was compared.", "Its gap is called direct or indirect in the zone of the magnetic cell, which is twice as large as the crystal's primitive cell and folds its bands.", "r²SCAN can choose the wrong magnetic order, or give one to a crystal that really has none."], "caution": "Some of these results are doubtful; see the notes after them.", "values": {"formation_energy_eV_per_atom": -0.936, "energy_above_hull_meV_per_atom": 150, "cohesive_energy_eV_per_atom": 4.45, "band_gap_eV": 0.34, "gap_is_direct": false, "least_direct_gap_eV": 0.57, "density_g_per_cm3": 9.9, "volume_Å3_per_atom": 10.08, "magnetic_order": "antiferromagnetic", "kind_of_order_is_decided_in_this_method": true, "net_moment_μB_per_formula_unit": 0.0, "formation_energy_with_spin_orbit_eV_per_atom": -0.958, "band_gap_with_spin_orbit_eV": 0.3, "dimensions_of_bonding": 3, "is_polar": false, "nearest_neighbours_Å": {"Mn–O": 1.95, "Pt–O": 2.0}, "neighbours": {"Mn": "6 O at 1.95 Å [MnO₆ octahedron, angles 83 to 97°]", "Pt": "6 O at 2.00 Å [PtO₆ octahedron, angles 85 to 94°]", "O": "1 Mn at 1.95 Å and 2 Pt at 2.00 Å"}, "shortest_distances_of_other_pairs_Å": {"Pt–Pt": 2.93, "Mn–Pt": 3.57}, "lowest_mixture_of_other_formulas": [{"formula": "PtO2", "space_group": "Pnnm", "share_of_atoms": 0.667, "formation_energy_eV_per_atom": -0.625, "structure_is_from": "the Materials Project"}, {"formula": "MnO2", "space_group": "P4_2/mnm", "share_of_atoms": 0.333, "formation_energy_eV_per_atom": -2.008, "structure_is_from": "the Materials Project"}], "energy_above_that_mixture_meV_per_atom": 150}, "structure": {"cell": {"a": 5.068, "c": 4.08}, "sites": [["Mn", "1a", 0, 0, 0], ["Pt", "2d", "1/3", "2/3", 0.5], ["O", "6k", 0.3317, 0, 0.24]], "relaxed_in": "r²SCAN", "before_relaxation": {"source": "a calculated one from the Alexandria database", "space_group": "P-31m", "cell": {"a": 5.22, "c": 4.422}, "sites": [["Mn", "1a", 0, 0, 0], ["Pt", "2d", "1/3", "2/3", 0.5], ["O", "6k", 0.3516, 0, 0.2553]]}}, "notes_on_the_results": {"notes": ["Through its 6 O, Mn shares corners with 12 Pt. Through its 6 O, Pt shares edges with 3 Pt, and corners with 6 Mn.", "A non-collinear magnetic order, of which none was calculated, is likely to be lower.", "Without a U, the gap in r²SCAN of a compound with moments on an open d shell can be several times too narrow."]}, "run_times": {"relaxation_and_ground_state": ["The learned potential PET-OMat, first guess at the structure, which DFT may not use (9 atoms): 13 s on 4 vCPUs (Intel Xeon).", "Our DFT code, r²SCAN single point, 16 runs: from 7 s (9 atoms, 252 k-points, light settings) to 20 s (9 atoms, 648 k-points, spin-polarised) on 4 vCPUs (AMD EPYC), summing to 3.5 min.", "Our DFT code, r²SCAN single point, 12 runs (spin-polarised): from 8 s (18 atoms, 196 k-points, light settings) to 25 s (36 atoms, 96 k-points, light settings) on 16 vCPUs (AMD EPYC), summing to 2.8 min.", "Our DFT code, r²SCAN relaxation, 4 runs (spin-polarised): from 6 s (9 atoms, 252 k-points, 2 steps) to 26 s (18 atoms, 180 k-points, 9 steps) on 16 vCPUs (AMD EPYC), summing to 62 s.", "Our DFT code, r²SCAN single point with band energies, 4 runs (18 atoms, spin-polarised): from 12 s (75 k-points, bands at 13 k-points) to 29 s (324 k-points, bands at 207 k-points) on 16 vCPUs (AMD EPYC), summing to 90 s.", "Our DFT code, r²SCAN+SOC single point with band energies (18 atoms, 75 k-points, bands at 13 k-points): 76 s on 16 vCPUs (AMD EPYC).", "Together these used 2.0 vCPU-hours."]}}